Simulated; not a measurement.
{"formula": "CuAg4In", "space_group": "P4/mmm", "property": "optical response and colour of a metal", "method": {"name": "r²SCAN", "program": "dft", "known_error": "In our tests on 21 metals, its reflectance near 633 nm missed the measured one by 4 percentage points in the median, but by 19 to 28 in copper, TiN and AuAl₂, and in an earlier test by 38 in VN."}, "notes": ["The spectrum is that of independent particles, without local fields or spin–orbit coupling. The free electrons' damping isn't calculated, but taken as 0.1 eV. The transitions between bands are smeared by 0.1 eV, and their lifetimes, which would smooth peaks and dips, are left out.", "A reflectance is a flat surface's at normal incidence, and the colour is that of its mirror reflection in daylight. They and ε are means over polarisations. The film is free-standing and has that mean ε, and the sunlight is AM1.5G. The sphere is far smaller than the wavelength, and a value for a range is a mean over photon energy.", "r²SCAN puts the filled d bands of Ag too high, so any transitions from them begin too low, in a true metal by some tenths of an eV.", "The lowest plasmon is taken as the first energy at which ε₁ rises through zero with an ε₂ under 2, or under 5 if that zero is sharp. The strongest peak of energy loss can lie far higher. Over 8 eV ε₁ often grazes zero, so the plasmon can be many eV wide, and another zero could have counted. Its energy hasn't been tested against measurement."], "caution": "The crystal's structure or ground state is in some doubt; see the notes after the results.", "structure": {"cell": {"a": 3.009, "c": 11.413}, "sites": [["Cu", "1a", 0, 0, 0], ["Ag", "2g", 0, 0, 0.3116], ["Ag", "2h", 0.5, 0.5, 0.1398], ["In", "1d", 0.5, 0.5, 0.5]], "relaxed_in": "r²SCAN", "starting_structure": "a calculated one from the Alexandria database"}, "values": {"unscreened_plasma_energy_of_free_electrons_eV": 8.3, "least_unscreened_plasma_energy_over_polarisations_eV": 7.82, "polarisation_of_plasmon_and_onset": "none, as they are those of the mean ε", "lowest_plasmon_eV": 8.34, "interband_onset_eV": null, "reflectance_percent": {"450 nm": 71, "550 nm": 74, "633 nm": 74, "650 nm": 76}, "permittivity_at_633_nm": {"ε1": -14, "ε2": 12}, "interband_ε2": {"0.5 eV": 54, "0.75 eV": 18, "1 eV": 11, "1.25 eV": 7.9, "1.5 eV": 7.0, "2 eV": 11, "3 eV": 5.1, "5 eV": 3.8}, "plasmonic_quality_−ε1/ε2_at_633_nm": 1.2, "colour_CIELAB": {"L*": 89, "a*": -2, "b*": 2, "C*": 2}, "sunlight_absorbed_by_an_opaque_piece_percent": 18, "daylight_through_a_10_nm_film_percent": 30, "width_of_hyperbolic_range_eV": 0.0, "absorption_of_a_small_sphere_in_water_um2_per_um3": {"400 to 700 nm": 19, "700 to 1350 nm": 2.0}, "mean_interband_ε2_from_800_to_2500_nm": 15}, "ground_state": {"method": "r²SCAN", "program": "dft", "energy_above_hull_meV_per_atom": 82, "magnetic_order": "none"}, "notes_on_the_results": {"notes": ["The free electrons' plasma energy is 8.30 eV (8.5 across c and 7.8 along c). With the transitions between bands, the lowest plasmon lies at 8.34 eV, where the mean ε₁ rises through zero and ε₂, with the free electrons' part, is 1.7.", "Up to 8 eV, the mean ε₂ of the transitions between bands has a local peak of 11 at 2.1 eV. It is already over 1 at 0.3 eV, the lowest energy that is looked at, so no onset is given. A clear window, in which it stays under 1 just above the plasmon, is looked for only where the plasmon lies under 5 eV.", "At 633 nm, depending on the polarisation, it reflects 76% across c and 71% along c, a contrast of 5 points.", "The absorption of a small sphere of it in water has no strong, clear peak between 0.5 and 5 eV, but rises to 119 μm² per μm³ by 5 eV. The sphere's plasmon needs ε₁ near −3.5 and a small ε₂.", "The remaining notes are on the crystal's structure and ground state.", "The crystal's relaxation moved far from the starting structure."]}, "run_times": {"this_property": ["r²SCAN single point with independent-particle optics (6 atoms, 588 k-points, 147-point k-mesh for the optics, 88 bands, k·p interpolation between the k-points): 39 s on 4 vCPUs (Intel Xeon)."]}}